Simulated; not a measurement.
{"formula": "Li2PtF6", "space_group": "P4_2/mnm", "property": "band gap", "method": {"name": "HSE06, without phonons or spin–orbit coupling, but for the values that name the coupling", "program": "dft", "known_error": "We have no test on such crystals, and in our tests on nine compounds of Pd, Pt or Ir without moments, none an oxide, fluoride or chloride, HSE06 missed the measured gap by 0.3 eV on average, either way."}, "notes": ["If this gap lies between the filled and the empty d levels of Pt, excitations within that shell can absorb light far below it.", "The change that spin–orbit coupling makes to the gap is from HSE06 made self-consistent with it."], "values": {"band_gap_eV": 4.8, "gap_type": "indirect, but nearly direct", "valence_top_at": "Z", "conduction_bottom_at": "M", "least_direct_gap_eV": 4.83, "least_direct_gap_at": "M", "band_gap_with_spin_orbit_eV": 4.65, "gap_type_with_spin_orbit": "indirect", "least_direct_gap_with_spin_orbit_eV": 4.69}, "structure": {"cell": {"a": 4.624, "c": 9.117}, "sites": [["Li", "4e", 0, 0, 0.3366], ["Pt", "2a", 0, 0, 0], ["F", "4f", 0.2973, 0.2973, 0], ["F", "8j", 0.3063, 0.3063, 0.3379]], "relaxed_in": "r²SCAN", "starting_structure": "a calculated one from the Materials Project"}, "ground_state": {"method": "r²SCAN", "program": "dft", "energy_above_hull_meV_per_atom": 0, "band_gap_eV": 3.09, "band_gap_with_spin_orbit_eV": 2.93, "magnetic_order": "none"}, "notes_on_the_results": {"notes": ["The remaining notes are on the crystal's structure and ground state.", "The crystal's relaxation began in space group P2_1/c with 18 atoms in the primitive cell, and ended within 0.03 Å of the higher symmetry of space group P4_2/mnm."]}, "run_times": {"this_property": ["HSE06 single point with band energies, 2 runs (18 atoms): 12 s (18 k-points, bands at 3 k-points) and 16 s (24 k-points, bands at 5 k-points) on 16 vCPUs (AMD EPYC).", "HSE06+SOC single point with band energies (18 atoms, 18 k-points, bands at 3 k-points): 62 s on 16 vCPUs (AMD EPYC).", "Together these used 24 vCPU-minutes."]}}